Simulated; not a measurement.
{"formula": "BaSrCuO3", "space_group": "C2/m", "property": "surface energy and band edges", "of": {"face": "(0 0 1)", "termination": "Ba, with O at 0.81 Å beneath it as cut"}, "method": {"name": "r²SCAN on a slab, with HSE06 for the band edges that are marked so", "program": "dft", "known_error": "Magnets with a gap are untested, and on ten faces of other crystals ionisation energies were on average 0.8 eV too low in r²SCAN and 0.4 eV off in HSE06, and up to 1.7 and 1.1 too low."}, "notes": ["The slab was started in the crystal's magnetic order, and no other was tried at the face.", "The moments are sizes, for each element's outermost atoms, however deep those lie. Each is within a sphere whose radius is about 0.4 of its atom's shortest bond, so a change in that bond at the face changes the value by that alone.", "The cut breaks 22.5 Ba–O (2.73 to 2.81 Å) bonds per nm², for the two new faces together.", "The slab's atoms weren't shaken in DFT, so any distortion that orders the orbitals at the face may have been missed. In our tests with a U on six faces whose ions have a choice of orbitals, shaking lowered two surface energies, by 12 and 23%.", "The slab is bare and stoichiometric. A learned potential (PET-OMat) chose its cut and starting positions, from which r²SCAN relaxed it, with its middle held. A reconstruction may have been missed.", "The remaining notes are on the crystal's structure and ground state.", "r²SCAN can choose the wrong magnetic order, or give one to a crystal that really has none."], "caution": "Some of these results are doubtful; see the notes after them.", "values": {"surface_energy_J_per_m2": 0.95, "ionisation_energy_eV": 1.58, "electron_affinity_eV": 0.49, "ionisation_energy_hse06_eV": 2.51, "electron_affinity_hse06_eV": -0.22, "tensile_surface_stress_averaged_over_directions_N_per_m": 1.2, "outer_atoms_move_out_from_slab_middle_A": {"Ba": -0.16}, "moment_within_spheres_of_topmost_atoms_μB": {"Cu": 0.49}, "their_moment_within_spheres_in_the_crystal_μB": {"Cu": 0.44}}, "structure": {"cell": {"a": 13.33, "b": 4, "c": 7.347, "beta": 105.8}, "sites": [["Ba", "4i", 0.1452, 0, 0.0751], ["Sr", "4i", 0.1469, 0, 0.5707], ["Cu", "4i", 0.4992, 0, 0.7312], ["O", "4i", 0.0003, 0, 0.2686], ["O", "4i", 0.3474, 0, 0.6608], ["O", "4i", 0.3502, 0, 0.1903]], "relaxed_in": "r²SCAN", "starting_structure": "a calculated one from the Alexandria database", "slab": {"atoms": 72, "thickness_A": 21.2, "surface_cell": {"a": 6.96, "b": 8.0, "gamma": 73.3}}}, "ground_state": {"method": "r²SCAN", "program": "dft", "energy_above_hull_meV_per_atom": 7, "magnetic_order": "antiferromagnetic"}, "notes_on_the_results": {"notes": ["The ionisation energy lies outside the usual range, so it may be wrong.", "The remaining notes are on the crystal's structure and ground state.", "Without a U, the gap in r²SCAN of a compound with moments on an open d shell can be several times too narrow."]}, "run_times": {"this_property": ["The learned potential PET-OMat, first guess at the structure, which DFT may not use (24 atoms): 9 s on 4 vCPUs (Intel Xeon).", "The learned potential PET-OMat, screening and relaxations of candidate slabs, 4 runs: from 61 s (at most 96 atoms, 1 face) to 7.8 min (at most 96 atoms, 13 faces) on 16 vCPUs (AMD EPYC), summing to 13 min.", "r²SCAN relaxation in a fixed cell, 11 runs (spin-polarised, cell with vacuum): from 31 s (48 atoms, 6 k-points, 4 steps) to 6.4 min (72 atoms, 12 k-points, 9 steps) on 16 vCPUs (AMD EPYC), summing to 26 min.", "r²SCAN single point, 16 runs: from 12 s (24 atoms, 36 k-points, spin-polarised) to 3.8 min (72 atoms, 15 k-points, spin-polarised, cell with vacuum) on 16 vCPUs (AMD EPYC), summing to 16 min.", "r²SCAN single point with band energies, 5 runs (spin-polarised): from 9 s (24 atoms, 18 k-points, bands at 1 k-point) to 4.6 min (72 atoms, 15 k-points, bands at 17 k-points, cell with vacuum) on 16 vCPUs (AMD EPYC), summing to 12 min.", "HSE06 single point with band energies (24 atoms, 18 k-points, bands at 6 k-points, spin-polarised): 47 s on 16 vCPUs (AMD EPYC).", "HSE06 single point, 4 runs (48 atoms, cell with vacuum): from 2.0 min (4 k-points, spin-polarised) to 6.3 min (6 k-points, spin-polarised) on 16 vCPUs (AMD EPYC), summing to 14 min.", "Together these used 22 vCPU-hours.", "These runs were for 4 cuts of its faces together."]}}